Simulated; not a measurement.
{"formula": "ScIrCuSi2", "space_group": "I-4m2", "property": "orbital make-up of the electronic states", "method": {"name": "r²SCAN, with Löwdin's projections of the states", "program": "our DFT code", "known_error": "In our tests on 61 crystals, our DFT code and VASP agreed within 0.05 eV on a centre and 1 point on a share nine times in ten, but another choice of orbitals often changes a share by 10 to 60% of itself, and typically moves a centre by 0.1 eV, or by 0.3 for an early metal's d and 0.7 for a metal's p."}, "notes": ["Our DFT code projects the states on free atoms' orbitals, made orthogonal by Löwdin's method, and our own script averages over energy, so counts and shares are approximate.", "A shell's centre is the mean energy of the middle 80% of its filled states, over all its element's atoms, and its marks are the means around their 10% and 90% points. Its count includes its share of the bonds, so a formally empty shell has one too.", "Energies are from the Fermi level, and states are counted down to −12 eV, or −17 for Sc 3d and Si 3p. A shell may have gaps between its marks, so its centre is a mean and needn't be a level. Weight in a distant band can pull a mark far out, and the centre too.", "Densities of states are of both spins, and are converged to about 5%, except beside narrow peaks and in dips. Those at the Fermi level are averaged over about 0.1 eV, so beside a steep edge they take in its tail.", "The rest of the states lies in shells that aren't named, such as most elements' outer s, or in no orbital, as between the atoms. Most metals' empty p shells aren't projected on, so their neighbours' counts and shares take in part of that weight.", "The d shell of Sc is wide enough to take in part of the neighbours' states, so its weight in the filled states and at the Fermi level can be too high.", "These states are calculated without spin–orbit coupling, which would split Ir 5d."], "structure": {"cell": {"a": 3.897, "c": 9.95}, "sites": [["Sc", "2a", 0, 0, 0], ["Ir", "2c", 0, 0.5, 0.25], ["Cu", "2d", 0, 0.5, 0.75], ["Si", "4e", 0, 0, 0.3848]], "relaxed_in": "r²SCAN", "starting_structure": "a calculated one from the Open Quantum Materials Database"}, "values": {"filled_shells": {"Sc 3d": {"electrons_per_atom": 1.9, "centre_eV": -2.19, "lower_mark_eV": -6.8, "upper_mark_eV": -0.2}, "Ir 5d": {"electrons_per_atom": 8.2, "centre_eV": -3.58, "lower_mark_eV": -6.1, "upper_mark_eV": -1.1}, "Cu 3d": {"electrons_per_atom": 9.7, "centre_eV": -3.93, "lower_mark_eV": -5.3, "upper_mark_eV": -2.6}, "Si 3p": {"electrons_per_atom": 3.1, "centre_eV": -4.31, "lower_mark_eV": -7.5, "upper_mark_eV": -1.0}}, "states_at_the_fermi_level_per_eV_per_atom": 0.59, "mean_states_per_eV_per_atom_in_ranges_from_the_fermi_level": {"−1.5 to 0 eV": 0.49, "−0.3 to 0 eV": 0.59, "0 to 0.3 eV": 0.52, "0 to 1.5 eV": 0.37}, "shares_at_the_fermi_level_percent": {"Sc 3d": 32, "Ir 5d": 25, "Si 3p": 23, "Cu 3d": 8, "the rest": 12}, "states_at_the_fermi_level_per_eV_per_atom_of_its_element": {"Sc 3d": 0.94, "Ir 5d": 0.74, "Cu 3d": 0.22, "Si 3p": 0.34}}, "ground_state": {"method": "r²SCAN", "program": "our DFT code", "energy_above_hull_meV_per_atom": 64, "magnetic_order": "none"}, "notes_on_the_results": {"notes": ["Within 1.5 eV of the Fermi level the density of states, per eV and atom and averaged over about 0.1 eV, is highest (0.64) at −0.10 eV. It stays above half of that from −1.93 to +0.68 eV, which reaches beyond those 1.5 eV. Within 1.5 eV of the Fermi level it is lowest (0.26) at +1.10 eV."]}, "run_times": {"this_property": ["Our DFT code, r²SCAN single point with density of states (5 atoms, 10×10×10 k-mesh, 18×18×18 k-mesh for the density of states): 54 s on 4 vCPUs (AMD EPYC)."]}}